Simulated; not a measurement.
{"formula": "ZnGa2Se4", "space_group": "P-42m", "property": "point defect", "of": {"defect": "Al on Zn's site"}, "method": {"name": "HSE06 supercell at one k-point, with the atoms held where r²SCAN left them after a search in PBEsol, and corrected for its size", "program": "VASP 6.6.1, with our DFT code for the band gap and the permittivities, and pydefect 0.10.1 for the correction"}, "notes": ["Charges from +1 to −1 were calculated, in a supercell of 56 atoms whose images lie 11.3 Å apart. There, at one mean-value k-point, away from Γ, VASP relaxed nine defect structures with PBEsol, and then, with r²SCAN, the best at each charge that the defect held. A relaxation stops, often at its first step in the second functional, once it is predicted to gain under 4 meV more in the first or 8 meV in the second, and that gain is counted. One that runs out of steps may have up to 50 meV left. The size correction (after Kumagai and Oba) uses a static permittivity of 9.9 to 10.2 by axis.", "Only the nearest neighbours are listed, so longer bonds may be left out.", "A shallow level's depth isn't the hybrid's own, since the model takes its mass and permittivity from the study in r²SCAN.", "The remaining notes are on the crystal's structure and ground state.", "The gap in r²SCAN is typically 20 to 30% too narrow, by our tests."], "caution": "Some of these results are doubtful; see the notes after them.", "structure": {"cell": {"a": 5.463, "c": 5.635}, "sites": [["Zn", "1a", 0, 0, 0], ["Ga", "2f", 0.5, 0, 0.5], ["Se", "4n", 0.2659, 0.2659, 0.2394]], "relaxed_in": "r²SCAN", "starting_structure": "a calculated one from the Alexandria database"}, "values": {"host_band_gap_eV": 2.17, "stable_charges": [1, 0], "transition_levels": [{"charges": "+1/0", "above_valence_band_eV": 2.15, "below_conduction_band_eV": 0.02, "kind": "shallow donor"}]}, "ground_state": {"method": "r²SCAN", "program": "our DFT code", "energy_above_hull_meV_per_atom": 9, "magnetic_order": "none"}, "notes_on_the_results": {"notes": ["VASP then ran HSE06 on two of the defect's structures and on the perfect cell, with the atoms held. Those are the states that were stable in r²SCAN or might become so, and the hybrid hasn't tested any other charge. The valence-band top is the perfect cell's highest level, moved by r²SCAN's step from its k-point to the true top, and the gap of 2.2 eV is HSE06's by our DFT code.", "As the Fermi level rises through the gap, the defect's charge goes from +1 to 0. (+1/0) is shallow: no deeper state of its electron was found, and a hydrogen-like model with a calculated band mass of 0.17 free-electron masses binds it by roughly 0.023 eV. No negative state was found to be stable in the gap.", "Counting from the valence-band top, the study from r²SCAN's energies, in the same gap, has (+1/0) shallow, about 0.023 eV from the conduction-band bottom by a hydrogen-like model.", "At a charge of +1, it has 4 Se at 2.43 Å, where Zn had 4 Se at 2.46 Å.", "In HSE06 some of the charge is in a band at a charge of 0, so that state is left out.", "At a charge of −1 the extra electrons spread widely from each of the search's usual starting structures that settled in PBEsol, whose conduction band lies too low. So three distorted starting structures were relaxed again at a k-point where that band lies 0.40 eV higher. The lowest structure that kept those electrons localised gave no such state back at the usual k-point, with its atoms held. A DX centre isn't ruled out.", "These further numbers aren't settled. A state at a charge of 0 isn't counted, since some of the charge is in a band. If it is counted, then by HSE06's own states, at +1 and 0, (+1/0) lies 0.39 eV inside the conduction band. The energy of so spread an electron depends on the cell. At its one k-point, the perfect crystal's lowest empty level lies 0.72 eV above the conduction-band bottom, and the electron gains up to 0.10 eV by exchange with itself.", "The remaining notes are on the crystal's structure and ground state.", "The crystal lies 9 meV per atom above another structure of this formula, one from the Materials Project in space group I-4."], "on_the_method": {"known_error": "Twenty donors' levels were 0.13 eV from measured ones on average, but the eight deeper than 0.1 eV were 0.3 off and the worst 1.2."}}, "run_times": {"this_property": ["Our DFT code, r²SCAN single point (7 atoms, 54 k-points): 7 s on 4 vCPUs (Intel Xeon).", "Our DFT code, HSE06 single point with band energies, 2 runs (7 atoms, 54 k-points, bands at 1 k-point): 20 to 42 s each on 16 vCPUs.", "Our DFT code, r²SCAN single point with band energies (7 atoms, 108 k-points, bands at 4 k-points): 8 s on 4 vCPUs (Intel Xeon).", "Our DFT code, r²SCAN DFPT Γ-point phonons, permittivity and Born charges with their ground state (7 atoms, 5×5×5 k-mesh, further k-points of its own for the field's response): 29 s on 16 vCPUs (AMD EPYC).", "pydefect, finite-size charge corrections, 10 runs: 2 to 3 s each on 4 vCPUs, summing to 21 s.", "Its runs, timed or not, include those on the perfect crystal, and the semilocal search for the defect's structures."]}}